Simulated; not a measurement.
{"reaction": "SiH3Cl → SiH2Cl + H", "what": "Loss of H from chlorosilane as a radical, in the gas", "about": "Each species is calculated as one uncharged molecule in vacuum, in its lowest form found, whatever its form in a real solid, liquid or vapour. Molecules are chosen to fill series, and some have never been made.", "series": ["Loss of H from MH3Cl as a radical, in the gas", "Loss of X from SiClX3 as a radical, in the gas", "Loss of H from SiH3Z as a radical, in the gas", "Loss of H from SiHₙCl₄₋ₙ as a radical, in the gas"], "method": {"program": "Our DFT code, in Gaussian basis sets, with all electrons and scalar relativity (X2C).", "structures": "Shapes, conformers and spins were searched with the learned potential OrbMol-v2. The lowest few of each spin were then relaxed in PBE0-D3(BJ), which also gave the harmonic vibrations. That used x2c-TZVPPall on C and H, and the energies' basis on other atoms.", "energies": "Single points on those structures, each with a search for lower electronic states, in x2c-TZVPPall (quadruple zeta from K on) with added diffuse functions, and with no counterpoise correction. Open shells are unrestricted, and so is a singlet where that lowers it. Each species has the spin that is lowest in ωB97M-V, which is the main method. ωB97M(2) is a double hybrid.", "CCSD(T)": "On restricted Hartree–Fock orbitals, in x2c-TZVPPall, plus MP2's change on going to x2c-QZVPPall with added diffuse functions. Hf to Hg instead have cc-pwCVTZ-PP and cc-pwCVQZ-PP, with core potentials. The valence is correlated, with any shells just under it, and the rest is frozen. It isn't extrapolated to a complete basis.", "ωB97M-V in PySCF": "A repeat in a second code, PySCF, on the same structures, in def2-TZVPPD, which has core potentials beyond Kr and otherwise no relativity.", "thermal_terms": "An ideal gas at 1 bar, of rigid rotors with PBE0-D3(BJ)'s unscaled harmonic vibrations. The entropy of modes under about 100 cm⁻¹ is damped by Grimme's formula. Only one conformer counts, so entropies and free energies of floppy molecules are rough. All the methods share these terms, and the spin–orbit shift.", "charges_and_bond_orders": "Intrinsic charges and spin populations come from our DFT code's own form of intrinsic atomic orbitals, and bond orders are Wiberg–Mayer indices in similar orbitals.", "spin_orbit_coupling": "Only degenerate radicals' first-order lowering is counted, from their PBE0 orbitals, or for a free atom from our DFT code's built-in PBE atom."}, "check_against_measurements": "On 36 measured main-group bond enthalpies (nearly all to H, halogens or alkyls, and none of them to Ga or In), ωB97M-V is off by a mean of 10 kJ/mol (3.1%), and passes the marks that were set beforehand. Its changes between like molecules are 18% off, and 40 of the 40 clear ones have the right sign. The other methods' mean errors are PBE0-D3(BJ) 4.7% on 39, r²SCAN-D4 5.4% on 39, ωB97M(2) 3.3%, CCSD(T) 3.3% on 38. Cases that the two ωB97M functionals were probably fitted to don't count for those.", "check_of_the_search": "Of 139 random reactions that were searched again, with 2.5 times the effort and other random starts, 0 of 263 species and 2 of 32 saddles came out over 4 kJ/mol lower. The largest fall in a barrier was 41 kJ/mol (13%). The reaction enthalpies moved by a mean of 0.1 kJ/mol (0.04%). That leaves out 1 whose repeat hadn't ended.", "products_less_reactants": {"enthalpy_at_298_K_kJ_per_mol": {"ωB97M-V": 386.1, "PBE0-D3(BJ)": 363.7, "r²SCAN-D4": 364.6, "ωB97M(2)": 386.3, "CCSD(T)": 384.9, "ωB97M-V in PySCF": 386.0}, "agreement": "The 6 values agree on its sign. They span 23 kJ/mol, or 6% of ωB97M-V's.", "its_parts_kJ_per_mol": {"ωB97M-V electronic energy": 405.4, "spin–orbit shift": 0.0, "PBE0-D3(BJ) zero-point energy": -25.2, "heating to 298 K": 5.9}, "PBE0-D3(BJ)_entropy_at_298_K_J_per_mol_K": 126, "ωB97M-V_Gibbs_energy_at_1_bar_kJ_per_mol": {"298 K": 348, "500 K": 322, "700 K": 295}, "D3(BJ)_dispersion's_part_of_PBE0's_value_kJ_per_mol": 0.9}, "the_broken_bond_in_PBE0-D3(BJ)": {"ligand": "H", "distances_Å": {"Si–H": 1.48}, "bond_order": 0.94, "relaxed_force_constant_N_per_m": 290, "ligand's_intrinsic_charge_e": -0.12, "ligand's_Bader_charge_e": -0.66, "electronic_energy_to_part_the_unrelaxed_fragments_kJ_per_mol": 382, "their_relaxation_afterwards_kJ_per_mol": {"the rest": 0, "the ligand": 0}}, "ceilings_on_the_rate": {"method": "A rough ceiling, as no path was searched: the equilibrium constant, times the rate at which the two products would rejoin if every collision of hard spheres 5 Å across did so, and at most kT/h. A barrier to rejoining, a change of spin or the need to line up makes the real rate lower, perhaps by powers of ten. It's the forward rate alone, in the high-pressure limit, so a small molecule at a reactor's pressure can be far slower, and a surface far faster. The rates aren't checked against measurements, and an error of 10 kJ/mol changes one 8-fold at 300 °C. The methods share their entropies, whose error can be tenfold too, and isn't in the spread.", "200 °C": {"log10_of_the_rate_per_s": {"ωB97M-V": -25.4, "PBE0-D3(BJ)": -22.9, "r²SCAN-D4": -23.0, "ωB97M(2)": -25.4, "CCSD(T)": -25.2}, "spread_across_methods_in_powers_of_ten": 2.5, "in_ωB97M-V": {"set_by": "the products' parting", "ΔH_kJ_per_mol": 389, "log10_of_the_prefactor_of_exp(−ΔH/RT)_per_s": 17.5}}, "300 °C": {"log10_of_the_rate_per_s": {"ωB97M-V": -17.9, "PBE0-D3(BJ)": -15.9, "r²SCAN-D4": -16.0, "ωB97M(2)": -18.0, "CCSD(T)": -17.8}, "spread_across_methods_in_powers_of_ten": 2.1, "in_ωB97M-V": {"set_by": "the products' parting", "ΔH_kJ_per_mol": 390, "log10_of_the_prefactor_of_exp(−ΔH/RT)_per_s": 17.6}}, "400 °C": {"log10_of_the_rate_per_s": {"ωB97M-V": -12.7, "PBE0-D3(BJ)": -10.9, "r²SCAN-D4": -11.0, "ωB97M(2)": -12.7, "CCSD(T)": -12.6}, "spread_across_methods_in_powers_of_ten": 1.8, "in_ωB97M-V": {"set_by": "the products' parting", "ΔH_kJ_per_mol": 390, "log10_of_the_prefactor_of_exp(−ΔH/RT)_per_s": 17.6}}}, "species": [{"species": "SiH3Cl", "name": "chlorosilane", "formula": "H3ClSi", "spin": "singlet", "starts_relaxed": {"by the learned potential": 16, "by DFT, until clearly higher": 3}, "in_PBE0-D3(BJ)": {"bonds_to_the_centre": [{"ligand": "H", "count": 3, "distances_Å": {"Si–H": 1.48}, "bond_order": 0.94, "relaxed_force_constant_N_per_m": 290, "ligand's_intrinsic_charge_e": -0.12}, {"ligand": "Cl", "count": 1, "distances_Å": {"Si–Cl": 2.055}, "bond_order": 0.91, "relaxed_force_constant_N_per_m": 284, "ligand's_intrinsic_charge_e": -0.34}], "angles_degrees": {"Cl–Si–H": [108], "H–Si–H": [110]}, "centre's_charge_e": {"intrinsic": 0.7, "Bader": 2.76}, "dipole_moment_D": 1.29, "highest_filled_level_eV": -9.04, "orbital_gap_eV": 8.58, "zero_point_energy_kJ_per_mol": 68.4, "entropy_at_298_K_J_per_mol_K": 251, "strongest_harmonic_infrared_bands_[cm⁻¹,km/mol]": [[548, 68], [654, 44], [940, 341], [2242, 52], [2255, 182]], "atoms_Å": "Si 0.000 0.000 0.000; H 1.077 -0.801 -0.624; H 0.398 1.422 0.091; H -0.330 -0.532 1.341; Cl -1.676 -0.131 -1.182"}}, {"species": "SiH2Cl", "name": "chlorodihydridosilicon", "formula": "H2ClSi", "spin": "doublet", "⟨S²⟩_in_ωB97M-V": 0.751, "starts_relaxed": {"by the learned potential": 16, "by DFT, until clearly higher": 3}, "in_PBE0-D3(BJ)": {"bonds_to_the_centre": [{"ligand": "H", "count": 2, "distances_Å": {"Si–H": 1.487}, "bond_order": 0.94, "relaxed_force_constant_N_per_m": 277, "ligand's_intrinsic_charge_e": -0.11}, {"ligand": "Cl", "count": 1, "distances_Å": {"Si–Cl": 2.054}, "bond_order": 1.0, "relaxed_force_constant_N_per_m": 281, "ligand's_intrinsic_charge_e": -0.3}], "angles_degrees": {"Cl–Si–H": [108], "H–Si–H": [111]}, "centre's_charge_e": {"intrinsic": 0.52, "Bader": 2.06}, "centre's_intrinsic_spin_population": 0.88, "dipole_moment_D": 1.13, "highest_filled_level_eV": -6.56, "orbital_gap_eV": 3.74, "zero_point_energy_kJ_per_mol": 43.2, "entropy_at_298_K_J_per_mol_K": 262, "strongest_harmonic_infrared_bands_[cm⁻¹,km/mol]": [[547, 69], [719, 61], [909, 77], [2182, 56], [2222, 101]], "atoms_Å": "Si 0.000 0.000 0.000; H 1.081 -0.802 -0.631; H 0.388 1.430 0.120; Cl -0.343 -0.741 1.885"}}, {"species": "H", "name": "hydrogen atom", "formula": "H", "smiles": "[H]", "spin": "doublet", "⟨S²⟩_in_ωB97M-V": 0.75}], "run_times": ["search over shapes, conformers and spins, with the learned potential OrbMol-v2, 2 runs (4 to 5 atoms): 10 to 15 s each on 4 vCPUs (AMD EPYC).", "PBE0-D3(BJ) relaxations and vibrations, in our DFT code, 3 runs (1 to 5 atoms): 4 to 22 s each on 4 vCPUs (AMD EPYC, Intel Xeon).", "single points in four functionals, with PBE0's charges and bond orders, in our DFT code, 3 runs (1 to 5 atoms): 7 to 12 s each on 4 vCPUs (AMD EPYC, Intel Xeon).", "CCSD(T) in a triple-zeta basis, and MP2 in a quadruple-zeta one, in our DFT code, 3 runs (1 to 5 atoms): 2 to 6 s each on 4 vCPUs (AMD EPYC).", "PBE0-D3(BJ) single points of the two unrelaxed fragments, in our DFT code (4 atoms): 4 s on 4 vCPUs (AMD EPYC)."]}